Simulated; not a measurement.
{"formula": "CsNaAg2Po2", "space_group": "P-3m1", "property": "spin–orbit splittings at the band edges", "method": {"name": "r²SCAN with spin–orbit coupling", "program": "dft", "known_error": "In our tests on 11 semiconductors with no atom heavier than tellurium, r²SCAN's split-off energies were typically 5% under the measured ones (in Carrier and Wei, arXiv:cond-mat/0403409), while its gaps are usually too narrow, and its spin splittings have had only one test against measurement (Sakano et al., arXiv:1205.3005)."}, "notes": ["The bands, and so the gap, were made self-consistent with spin–orbit coupling, with no atom moved.", "The remaining notes are on the crystal's structure and ground state.", "Nearly all the compounds of Po from which the hull is built are copies of like elements' compounds, so a missing competing phase is likelier than usual.", "Without spin–orbit coupling, the gap in r²SCAN+rVV10 of a compound of Pb, Bi or Po can be far wider than the real one, as it is in PbTe and Bi₂Te₃.", "With spin–orbit coupling a gap in r²SCAN+rVV10 is usually too narrow, so it needn't be nearer the real one than the gap without."], "structure": {"cell": {"a": 4.944, "c": 9.112}, "sites": [["Cs", "1a", 0, 0, 0], ["Na", "1b", 0, 0, 0.5], ["Ag", "2d", "1/3", "2/3", 0.3588], ["Po", "2d", "1/3", "2/3", 0.7113]], "relaxed_in": "r²SCAN+rVV10", "starting_structure": "a guess, made by putting other elements into another crystal's structure, with its cell estimated from like compounds, by learned potentials and a fit to DFT's volumes"}, "values": {"r²SCAN_gap_without_the_coupling_eV": 0.38, "r²SCAN_gap_with_the_coupling_eV": 0.0}, "ground_state": {"method": "r²SCAN+rVV10", "program": "dft", "energy_above_hull_meV_per_atom": 15, "magnetic_order": "none"}, "notes_on_the_results": {"notes": ["With the coupling any gap is under 0.05 eV in this functional, so there are no band edges to tell of."]}, "run_times": {"this_property": ["r²SCAN single point, 2 runs (6 atoms): 8 s (75 k-points) and 14 s (243 k-points) on 4 vCPUs (Intel Xeon).", "r²SCAN single point with band energies, 3 runs (6 atoms, 196 k-points): from 13 s (bands at 4 k-points) to 34 s (bands at 110 k-points) on 4 vCPUs (Intel Xeon), summing to 62 s.", "r²SCAN+SOC single point with band energies (6 atoms, 108 k-points, with a search for the band edges over many further k-points): 3.0 min on 16 vCPUs (Intel Xeon).", "Together these used 54 vCPU-minutes."]}}